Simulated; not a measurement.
{"series": "Responses to fields and strains: Fluorite oxides with 2 Al on cation sites and 2 Ta on cation sites, in a cell of 32 formula units, as a (001) film at +2% strain", "what_changes": "the host", "about": "These values are gathered from the members' own records, and the series may have further members that aren't given here. A pair of members is compared in the methods that have both. The methods disagree on it if two put it in opposite orders, each by more than any stated margin, and it's otherwise too close to tell if one is within that margin. Signs are counted likewise. A percentage is null where the mean size is within the margin. Agreement between methods doesn't show that they're right.", "quantities": [{"quantity": "the tetragonal phase's static permittivity normal to the film, with its fourfold axis in the film's plane", "methods_and_checks": ["DFT, for one domain at 0 K, from structures that the learned potential PET-MAD proposed. Each functional has its own relaxations. Against measurements, the static permittivity of stress-free cells in r²SCAN+rVV10 had errors of −31 to +145% (8 values) in HfO2 and its alloys and −11 to +27% (6 values) in ZrO2 and its alloys."], "members": [{"member": "Hf0.5Zr0.5O2", "note": "In every method the tetragonal cell has distorted with the cell's own period, and only 21 to 29% of the Hf and Zr that could have eight bonds keep them. That can halve its permittivity.", "r²SCAN+rVV10": 32.4, "r²SCAN": 28.4, "PBEsol": 30.2, "LDA": 30.8}, {"member": "HfO2", "note": "In every method the tetragonal cell has distorted with the cell's own period, and only 14 to 18% of the Hf and Zr that could have eight bonds keep them. That can halve its permittivity.", "r²SCAN+rVV10": 32.6, "r²SCAN": 35.5, "PBEsol": 36.2, "LDA": 37.6}, {"member": "ZrO2", "note": "In every method the tetragonal cell has distorted with the cell's own period, and only 25 to 36% of the Hf and Zr that could have eight bonds keep them. That can halve its permittivity.", "r²SCAN+rVV10": 33.8, "r²SCAN": 31.9, "LDA": 33.6}], "agreement": {"margin": 0.3, "all methods": {"on_each_member's_sign": {"agree": 3, "disagree": 0}, "on_each_pair's_order": {"agree": 1, "disagree": 1, "too_close_to_tell": 1}}, "r²SCAN against r²SCAN+rVV10": {"on_each_member's_sign": {"agree": 3, "disagree": 0}, "on_each_pair's_order": {"agree": 1, "disagree": 1, "too_close_to_tell": 1}, "mean_difference": -1.0, "mean_absolute_difference_as_percent_of_the_mean_size": 8.9, "mean_absolute_difference_in_changes_between_members_as_percent_of_their_mean_size": 492.9}, "LDA against r²SCAN+rVV10": {"on_each_member's_sign": {"agree": 3, "disagree": 0}, "on_each_pair's_order": {"agree": 1, "disagree": 1, "too_close_to_tell": 1}, "mean_difference": 1.07, "mean_absolute_difference_as_percent_of_the_mean_size": 6.9, "mean_absolute_difference_in_changes_between_members_as_percent_of_their_mean_size": 471.4}, "PBEsol against r²SCAN+rVV10": {"on_each_member's_sign": {"agree": 2, "disagree": 0}, "on_each_pair's_order": {"agree": 0, "disagree": 0, "too_close_to_tell": 1}, "mean_difference": 0.7, "mean_absolute_difference_as_percent_of_the_mean_size": 8.9, "mean_absolute_difference_in_changes_between_members_as_percent_of_their_mean_size": null}}}, {"quantity": "the monoclinic phase's static permittivity normal to the film, with its long axis (when stress-free) in the film's plane and its twofold axis in the film's plane", "methods_and_checks": ["DFT, for one domain at 0 K, from structures that the learned potential PET-MAD proposed. Each functional has its own relaxations. Against measurements, the static permittivity of stress-free cells in r²SCAN+rVV10 had errors of −31 to +145% (8 values) in HfO2 and its alloys and −11 to +27% (6 values) in ZrO2 and its alloys."], "members": [{"member": "Hf0.5Zr0.5O2", "r²SCAN+rVV10": 21.4, "r²SCAN": 21.8, "PBEsol": 22.3, "LDA": 21.2}, {"member": "HfO2", "r²SCAN+rVV10": 20.4, "r²SCAN": 20.8, "PBEsol": 21.4, "LDA": 20.4}, {"member": "ZrO2", "r²SCAN+rVV10": 22.5, "r²SCAN": 22.9, "PBEsol": 23.4, "LDA": 22.1}], "agreement": {"margin": 0.2, "all methods": {"on_each_member's_sign": {"agree": 3, "disagree": 0}, "on_each_pair's_order": {"agree": 3, "disagree": 0}}, "r²SCAN against r²SCAN+rVV10": {"on_each_member's_sign": {"agree": 3, "disagree": 0}, "on_each_pair's_order": {"agree": 3, "disagree": 0}, "mean_difference": 0.4, "mean_absolute_difference_as_percent_of_the_mean_size": 1.9, "mean_absolute_difference_in_changes_between_members_as_percent_of_their_mean_size": 0.0}, "PBEsol against r²SCAN+rVV10": {"on_each_member's_sign": {"agree": 3, "disagree": 0}, "on_each_pair's_order": {"agree": 3, "disagree": 0}, "mean_difference": 0.933, "mean_absolute_difference_as_percent_of_the_mean_size": 4.4, "mean_absolute_difference_in_changes_between_members_as_percent_of_their_mean_size": 4.8}, "LDA against r²SCAN+rVV10": {"on_each_member's_sign": {"agree": 3, "disagree": 0}, "on_each_pair's_order": {"agree": 3, "disagree": 0}, "mean_difference": -0.2, "mean_absolute_difference_as_percent_of_the_mean_size": 0.9, "mean_absolute_difference_in_changes_between_members_as_percent_of_their_mean_size": 19.0}}}]}